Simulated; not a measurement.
{"formula": "Ir", "space_group": "Fm-3m", "property": "a first look at the mean thermal expansion and, from orthorhombic up, each axis's", "method": {"name": "quasi-harmonic phonons in a learned potential, starting from the crystal as relaxed in r²SCAN", "program": "the learned potential PET-OMat", "settings": {"potential": "PET-OMat"}, "run_in": "PET-OMat", "by_quantity": ["bulk modulus: PET-OMat, Reuss's bound at 300 K, on a structure that the potential relaxed and DFT didn't", "Grüneisen parameter, linear thermal expansion: PET-OMat, quasi-harmonic to first order, on a structure that the potential relaxed and DFT didn't, at 300 K", "heat capacity: PET-OMat, quasi-harmonic to first order, at constant pressure, on a structure that the potential relaxed and DFT didn't, at 300 K", "mean linear thermal expansion: PET-OMat, quasi-harmonic to first order, on a structure that the potential relaxed and DFT didn't"], "in_general": "The potential, not DFT, relaxes the crystal, whose phonons are calculated with it pulled and pushed. Grüneisen's relation gives the expansion, at the volume of 0 K. A potential's phonons can change erratically with strain. Which axis expands most is often wrong. The potential gives the forces and stresses. Our own scripts relax the crystal and take its compliance and force constants by finite differences, phonopy interpolates those, and the scripts sum over the modes.", "caveats": ["This first-order formula was chosen here over the full quasi-harmonic one because it matched measured expansions better, and this crystal may have been among those compared."]}, "notes": ["Thermal expansion, quasi-harmonic to first order, in the learned potential PET-OMat, which learned PBE. The potential itself relaxed the crystal, to 14.52 Å³ per atom, and every value here is for that structure, which DFT didn't relax. The phonons are on a dense mesh, with the crystal pulled and pushed a little. It leaves out electrons, spins, defects, melting and other changes of phase, and any anharmonicity beyond the modes' shift with strain."], "values": {"mean_linear_thermal_expansion_at_300_K_by_a_learned_potential_in_10⁻⁶/K": 7.4, "mean_linear_thermal_expansion_from_300_to_1000_K_by_a_learned_potential_in_10⁻⁶/K": 7.6, "mean_Grüneisen_parameter_at_300_K_by_a_learned_potential": 2.71, "thermal_pressure_coefficient_at_300_K_by_a_learned_potential_in_MPa/K": 7.44, "Reuss_bulk_modulus_at_300_K_by_a_learned_potential_in_GPa": "326.8 (and 336.7 at 0 K without vibrations)", "heat_capacity_at_constant_pressure_at_300_K_by_a_learned_potential_in_J/(K·mol_of_atoms)": 24.5, "thermal_expansion_along_a_at_300_K_by_a_learned_potential_in_10⁻⁶/K": 7.4, "thermal_expansion_along_b_at_300_K_by_a_learned_potential_in_10⁻⁶/K": 7.4, "thermal_expansion_along_c_at_300_K_by_a_learned_potential_in_10⁻⁶/K": 7.4}, "structure": {"cell": {"a": 3.844}, "sites": [["Ir", "4a", 0, 0, 0]], "relaxed_in": "r²SCAN", "starting_structure": "a measured one from the Crystallography Open Database"}, "notes_on_the_results": {"notes": ["At 300 K the mean linear coefficient is 7.4 × 10⁻⁶/K. The mean coefficient is 5.5 at 100 K, 7.1 at 200 K, 7.6 at 400 K, 7.6 at 500 K, 7.7 at 700 K, 7.7 at 1000 K and 7.7 at 1300 K, and averages 7.6 from 300 to 1000 K. The modes and the stiffness are kept as at 0 K, so a real crystal's coefficient usually rises further when hot.", "At 300 K the coefficient is the mean Grüneisen parameter, 2.71, times the heat capacity, 2.74 J/(K cm³), over three times the bulk modulus, 333.5 GPa by Reuss's bound, all at the volume that zero-point motion gives at 0 K. The first two multiply to the thermal pressure coefficient, by which the pressure rises at fixed volume: 7.44 MPa/K.", "The lowest third of the modes, at 109 cm⁻¹ on average, have a Grüneisen parameter of 2.35, and add 2.2 × 10⁻⁶/K to the mean coefficient. For the middle third (137 cm⁻¹) those are 2.75 and 2.5, and for the highest (168 cm⁻¹) 3.06 and 2.7.", "Zero-point motion changes the static crystal's volume by +0.23%, and warming to 300 K by a further +0.49%. That takes the bulk modulus from the static crystal's 336.7 GPa to 326.8. The heat capacity at 300 K is 24.0 J/(K·mol of atoms) at constant volume, and 24.5 at constant pressure."]}, "run_times": {"this_calculation": ["The learned potential PET-OMat, relaxation (1 atom): 8 s on 4 vCPUs (AMD EPYC).", "The learned potential PET-OMat, relaxation, and quasi-harmonic phonons in supercells (1-atom unit cell): 23 s on 4 vCPUs (AMD EPYC).", "Together these used 2.1 vCPU-minutes."]}}